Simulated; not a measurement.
{"formula": "C32H28Cu2N4O12", "space_group": "P-1", "property": "magnetic ground state among collinear orders", "method": {"name": "r²SCAN+rVV10", "program": "dft", "known_error": "On insulators without a U in our tests, it told rightly whether a magnet has a net moment or is an antiferromagnet in 124 of 135, missed measured ordered moments by 0.4 μB on average, and gave an order to 9 of 22 that really have none. Its competing phases and elements may have used any of our builds. Put on one zero, their energies agreed within 0.13 meV per atom in nine of ten, but about one magnetic run in fifty ended in another state."}, "notes": ["The formula unit of a net moment is CuC₁₆O₆N₂H₁₄.", "The moments are spins alone, and a site's is that within a sphere whose radius is about 0.4 of its atom's shortest bond.", "A label such as N2 counts that element's sites, in the structure's order.", "r²SCAN binds monovalent Cu in oxides too weakly against divalent Cu and the metal, by about 0.1 eV for each Cu atom in our test against measurement. So it makes Cu₂O unstable against CuO and Cu, though the real one is stable.", "Without a U, the gap in r²SCAN+rVV10 of a compound with moments on an open d shell can be several times too narrow."], "caution": "Some of these results are doubtful; see the notes after them.", "structure": {"cell": {"a": 7.268, "b": 10.643, "c": 10.581, "alpha": 96.75, "beta": 103.03, "gamma": 109.28}, "sites": [["N", "2i", 0.0029, 0.1167, 0.451], ["N", "2i", 0.4658, 0.5395, 0.711], ["H", "2i", 0.0473, 0.0537, 0.6915], ["H", "2i", 0.0366, 0.3646, 0.2613], ["H", "2i", 0.0443, 0.956, 0.1054], ["H", "2i", 0.0665, 0.5019, 0.8752], ["H", "2i", 0.1963, 0.0762, 0.3465], ["H", "2i", 0.194, 0.867, 0.4385], ["H", "2i", 0.2392, 0.9954, 0.8202], ["H", "2i", 0.2506, 0.584, 0.5793], ["H", "2i", 0.2882, 0.0175, 0.5666], ["H", "2i", 0.3004, 0.6065, 0.9272], ["H", "2i", 0.3002, 0.492, 0.162], ["H", "2i", 0.3063, 0.1809, 0.1139], ["H", "2i", 0.3324, 0.7944, 0.8372], ["H", "2i", 0.5028, 0.2817, 0.5299], ["Cu", "2i", 0.2619, 0.4047, 0.7733], ["C", "2i", 0.0772, 0.0218, 0.3881], ["C", "2i", 0.0914, 0.2527, 0.4734], ["C", "2i", 0.0962, 0.7249, 0.1423], ["C", "2i", 0.1559, 0.9465, 0.4881], ["C", "2i", 0.1918, 0.3709, 0.2982], ["C", "2i", 0.2026, 0.9686, 0.1221], ["C", "2i", 0.2493, 0.3129, 0.4043], ["C", "2i", 0.2546, 0.855, 0.1373], ["C", "2i", 0.3382, 0.4431, 0.2428], ["C", "2i", 0.3487, 0.0941, 0.1292], ["C", "2i", 0.3961, 0.0055, 0.8341], ["C", "2i", 0.4105, 0.6, 0.6126], ["C", "2i", 0.4484, 0.8924, 0.8449], ["C", "2i", 0.4514, 0.325, 0.4474], ["C", "2i", 0.4569, 0.8666, 0.1543], ["C", "2i", 0.4722, 0.2514, 0.8443], ["O", "2i", 0.0419, 0.3317, 0.5419], ["O", "2i", 0.0551, 0.2637, 0.8223], ["O", "2i", 0.1237, 0.6162, 0.1152], ["O", "2i", 0.1875, 0.5534, 0.8458], ["O", "2i", 0.376, 0.2626, 0.7319], ["O", "2i", 0.4933, 0.326, 0.9507]], "relaxed_in": "r²SCAN+rVV10", "starting_structure": "a measured one from the Crystallography Open Database"}, "values": {"magnetic_order": "ferromagnetic", "kind_of_order_is_decided_in_this_method": false, "net_moment_μB_per_formula_unit": 1.0, "magnetisation_T": 0.032, "site_moments_μB": {"N2": 0.06, "Cu": 0.67, "O2": 0.05, "O4": 0.04, "O5": 0.06}, "list_of_orders": [{"order": "spins opposed in none of the Cu–Cu pairs at 4.97 Å, none at 7.07 Å, all at 7.26 Å and all at 8.88 Å", "energy_meV_per_magnetic_atom": -0.1}, {"order": "spins opposed in none of the Cu–Cu pairs at 4.97 Å, none at 7.07 Å, all at 7.26 Å and none at 8.88 Å", "energy_meV_per_magnetic_atom": -0.1}, {"order": "spins opposed in all of the Cu–Cu pairs at 4.97 Å, all at 7.07 Å, 1/3 at 7.26 Å and none at 8.88 Å", "energy_meV_per_magnetic_atom": -0.1}, {"order": "spins opposed in all of the Cu–Cu pairs at 4.97 Å, all at 7.07 Å, 1/3 at 7.26 Å and all at 8.88 Å", "energy_meV_per_magnetic_atom": -0.1}, {"order": "parallel spins", "energy_meV_per_magnetic_atom": 0}]}, "ground_state": {"method": "r²SCAN+rVV10", "program": "dft", "energy_above_hull_meV_per_atom": 212}, "notes_on_the_results": {"notes": ["By their coarse meshes of k-points, the list's energies can be several meV off.", "The lowest orders that were compared lie within 1 meV per magnetic atom of each other, so in this method the crystal would order only below about 10 K, if at all, unless other pairs of spins couple more strongly.", "The magnetic order is undecided, since the lowest states are too close to rank with confidence. One of them has opposed spins and no net moment, and the values are for another.", "No state is clearly lower than this one, of those found from 17 collinear starts. The list's distances and energies, per Cu, are from rougher runs with fewer k-points, on the structure relaxed from parallel spins. With the two compared states relaxed and with the full k-points, the lowest of them lies 0.1 meV per Cu below this state, which is too little to count. The list leaves out further states, from 0.0 up."]}}